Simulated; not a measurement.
{"formula": "SrTi4(PO4)6", "space_group": "R-3", "property": "infrared spectrum", "method": {"name": "r²SCAN, from the harmonic vibrations at Γ and the Born charges", "program": "dft", "known_error": "In our tests of r²SCAN on 200 measured infrared and Raman lines of 41 crystals, half of the frequencies were within 1.6% and nine in ten within 7%, soft ones worst, but no intensity was compared with a measurement."}, "notes": ["By symmetry, the optical modes are 17Ag + 17Eg, seen in Raman spectra alone; and 17Au + 17Eu, seen in infrared spectra alone.", "The lines are at their harmonic, transverse frequencies. Stability away from Γ wasn't calculated. Only some are described one by one, mostly the strongest. Intensities are areas, averaged over directions and for a mole of the formula as it's written. A relative one has the largest as 100, and is null where symmetry forbids the line. Brackets give the direction of the field that is absorbed. Only the main shares of the kinetic energy are given. A line with no motion named may still stretch bonds.", "The remaining notes are on the crystal's structure and ground state.", "In a wide-gap oxide of Ti, V, Nb, Ta, Mo or W, the gap in r²SCAN is typically 0 to 15% below the measured edge of absorption, by our tests."], "caution": "Some of these results are doubtful; see the notes after them.", "values": {"infrared_active_lines": 34, "strongest_line_cm-1": 970, "its_intensity_km_per_mol": 10332, "total_intensity_km_per_mol": 55022, "highest_polar_longitudinal_frequency_cm-1": 1236, "lines": [{"frequency_cm-1": 52, "symmetry": "Eu (⊥ c)", "relative_intensity": 2, "raman_active": false, "kinetic_energy": "Sr 73%, O 22%"}, {"frequency_cm-1": 242, "symmetry": "Eu (⊥ c)", "relative_intensity": 12, "raman_active": false, "kinetic_energy": "O 72%, Ti 20%"}, {"frequency_cm-1": 295, "symmetry": "Au (∥ c)", "relative_intensity": 13, "raman_active": false, "kinetic_energy": "O 63%, Ti 32%"}, {"frequency_cm-1": 328, "symmetry": "Au (∥ c)", "relative_intensity": 45, "raman_active": false, "kinetic_energy": "O 59%, Ti 36%"}, {"frequency_cm-1": 337, "symmetry": "Eu (⊥ c)", "relative_intensity": 82, "raman_active": false, "kinetic_energy": "O 60%, Ti 37%"}, {"frequency_cm-1": 970, "symmetry": "Eu (⊥ c)", "relative_intensity": 100, "raman_active": false, "kinetic_energy": "O 62%, P 37%", "motion": "stretches P–O antisymmetrically"}, {"frequency_cm-1": 993, "symmetry": "Eu (⊥ c)", "relative_intensity": 97, "raman_active": false, "kinetic_energy": "O 61%, P 39%", "motion": "stretches P–O antisymmetrically"}, {"frequency_cm-1": 1001, "symmetry": "Au (∥ c)", "relative_intensity": 88, "raman_active": false, "kinetic_energy": "O 60%, P 39%", "motion": "stretches P–O antisymmetrically"}, {"frequency_cm-1": 1020, "symmetry": "Eu (⊥ c)", "relative_intensity": 25, "raman_active": false, "kinetic_energy": "O 63%, P 36%", "motion": "stretches P–O antisymmetrically"}, {"frequency_cm-1": 1211, "symmetry": "Ag", "relative_intensity": null, "raman_active": true, "kinetic_energy": "O 66%, P 34%", "motion": "stretches P–O antisymmetrically"}], "all_absorbing_lines_cm-1": [52, 123, 137, 168, 180, 186, 233, 242, 256, 290, 294, 295, 314, 328, 337, 352, 372, 430, 438, 483, 534, 562, 585, 586, 628, 652, 970, 993, 1001, 1020, 1050, 1054, 1194, 1202], "their_relative_intensities": [2, 0, 0, 0, 3, 2, 0, 12, 11, 1, 1, 13, 9, 45, 82, 9, 3, 2, 1, 0, 5, 0, 1, 5, 4, 1, 100, 97, 88, 25, 1, 1, 9, 0]}, "structure": {"cell": {"a": 8.326, "c": 22.677}, "sites": [["Sr", "3a", 0, 0, 0], ["Ti", "6c", 0, 0, 0.1492], ["Ti", "6c", 0, 0, 0.3547], ["P", "18f", 0.0029, 0.2856, 0.7482], ["O", "18f", 0.0138, 0.1886, 0.0908], ["O", "18f", 0.0144, 0.8188, 0.1942], ["O", "18f", 0.0711, 0.2177, 0.4003], ["O", "18f", 0.0764, 0.2186, 0.6976]], "relaxed_in": "r²SCAN", "starting_structure": "a calculated one from the Materials Project"}, "ground_state": {"method": "r²SCAN", "program": "dft", "energy_above_hull_meV_per_atom": 0, "magnetic_order": "none"}, "notes_on_the_results": {"notes": ["The second strongest line, at 993 cm⁻¹, is 97% as strong as the strongest, so a small error could make them change places.", "The Born charges, as means over directions and each element's atoms, are 2.69 for Sr, 5.87 for Ti, 4.73 for P and −2.27 for O."]}, "run_times": {"this_property": ["r²SCAN DFPT Γ-point phonons, permittivity and Born charges with their ground state (35 atoms, 25 k-points): 25 min on 16 vCPUs (AMD EPYC)."]}}